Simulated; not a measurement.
{"formula": "Ra3Mn2O8", "space_group": "R-3m", "property": "magnetic ordering temperature, exchange couplings and magnons", "method": {"name": "r²SCAN+U (U = 1.7 eV on Mn) fit to collinear orders' energies, with a classical Monte Carlo", "program": "The DFT code and UppASD 6.0.2", "known_error": "On oxides and fluorides with a U it was mostly too low, and came within a quarter of the measured ordering temperature for 7 of 9 in our first test but only 1 of 11 in a second, where it gave 0.1 to 2 times the measured one, and it was far too high for a ferromagnetic iodide."}, "notes": ["These values belong to the calculated collinear order, which may well not be the real one, and another order would have others.", "The couplings are from the energies of collinear orders, with the relaxed crystal held. 13 runs were made, in cells of up to 26 atoms. The k-meshes have 24 to 49 points.", "The model leaves out anisotropy, which can hold a collinear order against a small gain.", "The Curie–Weiss temperature is much rougher than an ordering temperature, and can have the wrong sign where couplings compete.", "A coupling's neighbours are the number of such pairs that an atom of its first site has, on average.", "With the same couplings, quantum spins S would have mean-field and Curie–Weiss temperatures (S + 1)/S times as large as these classical ones.", "With a U the couplings and magnons may still be too strong. Classical spins order too low, which can hide that in the temperature.", "The values leave out spin–orbit coupling.", "The remaining notes are on the crystal's structure and ground state.", "Nearly all the compounds of Ra from which the hull is built are copies of like elements' compounds, so a missing competing phase is likelier than usual.", "In our tests on oxides, the gap in r²SCAN with a U missed measured ones by 0.5 eV on average, and was about as often too wide as too narrow.", "r²SCAN+U can choose the wrong magnetic order, or give one to a crystal that really has none."], "caution": "Some of these results are doubtful; see the notes after them.", "structure": {"cell": {"a": 5.837, "c": 22.016}, "sites": [["Ra", "3a", 0, 0, 0], ["Ra", "6c", 0, 0, 0.2078], ["Mn", "6c", 0, 0, 0.4074], ["O", "6c", 0, 0, 0.3313], ["O", "18h", 0.1579, 0.8421, 0.5662]], "relaxed_in": "r²SCAN+U (U = 1.7 eV on Mn)", "starting_structure": "a guess, made by putting other elements into another crystal's structure, with its cell estimated from like compounds, by learned potentials and a fit to DFT's volumes"}, "values": {"neel_temperature_K": null, "mean_field_temperature_K": null, "curie_weiss_temperature_K": -9.9, "model_keeps_the_order": false, "magnon_bandwidth_meV": null, "mean_spins_with_what_they_induce_μB": {"Mn": 2.0}, "chief_couplings": [{"pair": "Mn–Mn", "distance_Å": 4.08, "neighbours": 1, "spins": "opposed", "J_meV": -1.18}, {"pair": "Mn–Mn", "distance_Å": 4.69, "neighbours": 3, "spins": "opposed", "J_meV": -0.15}, {"pair": "Mn–Mn", "distance_Å": 5.84, "neighbours": 6, "spins": "parallel", "J_meV": -0.09}, {"pair": "Mn–Mn", "distance_Å": 7.12, "neighbours": 6, "spins": "opposed", "J_meV": -0.05}, {"pair": "Mn–Mn", "distance_Å": 7.49, "neighbours": 3, "spins": "opposed", "J_meV": -0.01}, {"pair": "Mn–Mn", "distance_Å": 8.08, "neighbours": 6, "spins": "parallel", "J_meV": -0.01}]}, "ground_state": {"method": "r²SCAN+U", "program": "dft", "energy_above_hull_meV_per_atom": 1, "magnetic_order": "antiferromagnetic"}, "notes_on_the_results": {"notes": ["They are fitted to E = −Σ J e·e over pairs of unit vectors, so a positive J favours parallel spins. There are 6 couplings, out to 8.1 Å, which take in those of longer bonds. The fit misses the energies by 0.00 meV per spin, where those energies span 2.0 meV per spin.", "All of one atom's couplings add up to: Mn +1.37 meV. In such a sum each counts as positive where it favours this order. In the model, parallel spins lie 2.0 meV per spin above this order, with the structure held.", "Cooled in UppASD, the model ends in a spiral or canted state, 0.01 meV per spin below this order. That gain is 2.2% of the cooled state's energy. In that state the Mn–Mn pairs at 5.84 Å that are parallel in this order have a mean cosine of +0.11, and the Mn–Mn pairs at 7.12 Å that are opposed in this order have a mean cosine of −0.11.", "In a classical Monte Carlo (UppASD) the cooled state orders at 0.55 K, against 5.4 K in mean field. Since that state isn't the collinear order that was calculated, neither of its temperatures is given as a value."]}, "run_times": {"this_property": ["r²SCAN+U single point, 6 runs (spin-polarised): from 34 s (13 atoms, 49 k-points) to 2.4 min (26 atoms, 25 k-points) on 4 vCPUs (Intel Xeon), summing to 8.8 min.", "r²SCAN+U single point, 7 runs (26 atoms, 24 k-points, spin-polarised): 17 to 64 s each on 16 vCPUs (Intel Xeon), summing to 3.8 min.", "UppASD, classical Heisenberg Monte Carlo temperature scan with the model's ground state (2 spins and 25 couplings per cell, supercells of some thousands of spins): 36 s on 16 vCPUs (AMD EPYC).", "Together these used 1.8 vCPU-hours."]}}